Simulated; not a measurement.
{"property": "XPS core-level shifts at a defect", "host": "monoclinic HfO₂", "formula": "HfO2", "space_group": "P2_1/c", "defect": "an interstitial Ta", "symbol": "Ta_i(-1)", "charge": -1, "series": ["Core-level shifts of Ta in monoclinic HfO₂", "Core-level shifts of the host's atoms around an interstitial guest in monoclinic HfO₂"], "method": "Every value is calculated by DFT, and not measured, in the plane-wave PAW program VASP 6.6.1. The cell has 144 sites, on a lattice from r²SCAN in our DFT code, with one mean-value k-point, a cutoff of 410 eV and the PAW files Hf_sv_GW, O and Ta_pv. The start is the lowest state of this charge in an earlier search of many sites, shapes and spins, in r²SCAN and HSE06. Its relaxation is in the meta-GGA r²SCAN, as a closed shell. That state's bonds, charges and core levels are used to choose at most three atoms, within 5.5 Å of the defect. On that structure, r²SCAN, the screened hybrid HSE06 and the GGA PBEsol give each one's binding energy as the difference of two total energies (ΔSCF), without and with a whole core hole. Its electron leaves the cell, the valence electrons relax, and the atoms and the other core electrons are held. The hole has no spin, and there is no spin–orbit coupling. Such an energy holds a constant of the PAW file, so only its shift is given, from a reference in the same supercell. Our own code aligns each cell with the perfect one by its far atoms' core levels, and takes out the potential of a charged defect's images, as Kumagai and Oba's point charges (Phys. Rev. B 89, 195205) in the crystal's calculated static permittivity. Bader charges are from critic2, with the smooth valence density summed in the whole density's basins, so they can differ from all-electron ones. The warm-ups start from neutral atoms' density, which in a charged cell draws a harmless warning from VASP's mixer (BRMIX).", "definitions": "A positive shift is to a higher binding energy. It's that between two peaks of one sample, with one Fermi level, in the limit of few defects. A defect that moves the Fermi level also moves all the peaks together, which isn't counted. A charged defect's own potential is counted, with no screening by free carriers or by a nearby defect of the other sign. The initial-state part is from the Kohn–Sham core level in the ground state, and the screening part is the rest, which is negative where the electrons screen the hole better than at the reference. The final state is the one that an SCF with a closed shell reached, and there are no satellites, widths or intensities. Few atoms lie beside a dilute defect, so a shift doesn't show that its peak could be seen. A small v is a vacancy.", "lab_check": "This method missed its lab check, whose mark was a mean miss of 25%. On 36 shifts of a host's atom with one or two known bonds changed, r²SCAN's mean miss was 0.63 eV, or 56% of the measured shifts' mean size (59% in HSE06 and 52% in PBEsol). Of the 34 that were measured at 0.3 eV or more, it gave 33 the right sign and 1 almost no shift, but it gave the smaller shift of Si–H in silicon the wrong sign. All are lines of O, C, Si, Ge or As, so no metal's line was checked, and none was measured at a lone defect in a bulk crystal. They are of the same bond at a surface, at an interface or in a film, where its strain, screening and charge differ. Our shift was too large in 13 of the 14 where our defect was charged (mostly O–H), and too small in 15 of the 22 where it was neutral. On 6 shifts between two forms of a guest, mostly in heavily doped or implanted samples, r²SCAN's mean miss was 2.55 eV (89%), with every sign right. Most of that miss is from two shifts in SiO₂ between forms of opposite charge, which it made about 2.5 times too large.", "known_error": "In our tests in r²SCAN, a cell about twice as large moved 35 shifts at 16 charged defects by a mean 0.02 eV (1.5% of their mean size) and at most 0.08, and 12 shifts at 6 neutral ones by a mean 0.04 eV (6%) and at most 0.15, at a deep defect in silicon. A cutoff of 600 eV with harder PAW files for the light elements moved 20 shifts by a mean 0.01 eV (0.7%). Like atoms' core levels in the perfect cells differ by up to 0.04 eV, and mostly by under 0.01, so a shift of under 0.1 eV means little. Searching 47 defects again, with three times the random moves, found a state that was over 0.1 eV lower at 5 of their 154 stable charges (3%), all in oxides.", "notes": ["In our test on one pair of gas molecules, the frozen core of this PAW file for Ta made the Ta 4f shift 16% larger than all-electron ΔSCF's in PySCF.", "In our tests on a few gas molecules, this PAW file for Hf, with its frozen core, made Hf 4f shifts from the HfO₂ molecule's line about 0.3 eV (19%) larger than all-electron ΔSCF's in PySCF."], "lines": [{"line": "Ta 4f", "atom": "Ta1", "which": "the defect's own Ta", "neighbours_in_r²SCAN": "6 O at 2.09 to 2.34 Å and 4 Hf at 2.61 to 2.85 Å", "Bader_charge_in_r²SCAN_e": 1.13, "against": "the line of Ta_Hf(+1) in the same crystal", "shift_eV": {"r²SCAN": -5.8, "HSE06": -6.33, "PBEsol": -5.12}, "agreement_between_methods": "The three methods agree on the sign. They span 1.21 eV, or 21% of their mean size.", "parts_in_r²SCAN_eV": {"initial_state": -4.83, "screening": -0.97}, "alignment_and_images_included_in_r²SCAN_eV": -0.21, "reference_sites_in_r²SCAN": [{"neighbours": "7 O at 1.94 to 2.21 Å", "Bader_charge_e": 2.94}]}, {"line": "O 1s", "atom": "O5", "which": "the O whose bonds the defect changes most, or one of several such, which is on or near a site of its own, 2.2 Å from the nearest part of the defect", "neighbours_in_r²SCAN": "3 Hf at 2.10 to 2.18 Å and 1 Ta at 2.20 Å", "Bader_charge_in_r²SCAN_e": -1.32, "against": "the line of O on the same kind of site in the perfect crystal", "shift_eV": {"r²SCAN": 0.18, "HSE06": 0.16, "PBEsol": 0.28}, "shift_from_the_mean_line_of_all_its_sites_eV": {"r²SCAN": -0.06, "HSE06": -0.1, "PBEsol": 0.04}, "agreement_between_methods": "The three methods agree on the sign. They span 0.12 eV, or 58% of their mean size.", "parts_in_r²SCAN_eV": {"initial_state": 0.37, "screening": -0.19}, "alignment_and_images_included_in_r²SCAN_eV": -0.07, "reference_sites_in_r²SCAN": [{"share": 0.5, "neighbours": "4 Hf at 2.14 to 2.25 Å", "Bader_charge_e": -1.35, "shift_from_the_mean_eV": 0.24}, {"is_this_atom's": true, "share": 0.5, "neighbours": "3 Hf at 2.04 to 2.14 Å", "Bader_charge_e": -1.29, "shift_from_the_mean_eV": -0.24}]}, {"line": "Hf 4f", "atom": "Hf9", "which": "the Hf whose bonds the defect changes most, or one of several such, which is on or near a site of its own, 2.6 Å from the nearest part of the defect", "neighbours_in_r²SCAN": "7 O at 2.14 to 2.25 Å and 1 Ta at 2.64 Å", "Bader_charge_in_r²SCAN_e": 2.24, "against": "the line of Hf in the perfect crystal", "no_value": {"r²SCAN": "With the core hole, the far atoms feel about half of the usual charge or less, by a rough test of ours. So unless a filled defect level is only polarised, the valence band may have given the defect much of an electron, leaving a hole spread over the cell, whose energy this cell can't give."}}], "structure_in_r²SCAN": {"shape": "One Ta lies between the sites, with 6 O at 2.09 to 2.34 Å and 4 Hf at 2.61 to 2.85 Å.", "largest_force_eV_per_Å": 0.04, "triplet_above_the_closed_shell_at_this_structure_and_k_point_eV": 0.78, "nearest_and_most_shifted_atoms": {"columns": "atom, x, y and z (Å from the defect's middle), Bader charge (e), and initial-state shift (eV; Hf 4f, O 1s and Ta 4f) from its own site in the perfect crystal, or for one of the defect's own atoms from its reference", "rows": ["Ta1 0.000 0.000 0.000 +1.13 -4.83", "O2 -0.645 -1.326 1.485 -1.31 +0.21", "O3 -1.153 1.709 0.621 -1.31 +0.34", "O4 1.795 1.048 -0.615 -1.36 +0.34", "O5 -0.008 -1.877 -1.156 -1.32 +0.37", "O6 -0.387 0.607 -2.139 -1.34 +0.28", "O7 1.115 0.911 1.847 -1.37 +0.18", "Hf8 1.402 -0.536 -2.136 +2.32 -1.03", "Hf9 -2.362 -0.098 1.163 +2.24 -1.21", "Hf10 0.846 -2.634 0.645 +2.38 -0.76", "Hf11 0.729 2.671 0.669 +2.49 -0.57", "Hf12 2.841 -0.147 1.029 +2.48 -0.65", "Hf13 -1.746 2.047 -1.405 +2.55 -0.19", "O14 2.577 -1.625 -0.457 -1.36 -0.42", "Hf15 0.246 -0.519 3.299 +2.64 -0.07", "O16 -2.954 -1.614 -0.265 -1.36 -0.33", "Hf17 3.409 -3.145 -1.553 +2.62 -0.55"]}, "references": {"Ta_Hf(+1)": "One Ta lies on a 7-fold site of Hf, with 7 O at 1.94 to 2.21 Å."}, "primitive_cell_Å": ["5.1136 0.0000 -0.0068", "0.0000 5.1816 0.0000", "-0.8647 0.0000 5.2237"], "supercell_matrix": [[-1, 2, -1], [1, 2, 1], [2, -1, -1]], "nearest_image_Å": 12.4}, "run_times": ["r²SCAN relaxation in VASP, with core levels and a triplet's single point, 2 runs (144 to 145 atoms): 895 to 969 s each on 16 vCPUs (AMD EPYC).", "r²SCAN relaxation of the perfect cell in VASP, with core levels and Bader charges (144 atoms): 341 s on 16 vCPUs (AMD EPYC).", "r²SCAN single point in VASP, and its Bader charges in critic2, 3 runs (144 to 145 atoms): 268 to 406 s each on 16 vCPUs (AMD EPYC, Intel Xeon).", "r²SCAN single points without a core hole and with each, in VASP, from a semilocal warm-up, 4 runs (144 to 145 atoms): 580 to 963 s each on 16 vCPUs (AMD EPYC).", "HSE06 single point without a core hole, in VASP, from a semilocal warm-up, 3 runs (144 to 145 atoms): 1,096 to 1,977 s each on 16 vCPUs (AMD EPYC, Intel Xeon).", "HSE06 single point with a core hole, in VASP, from a semilocal warm-up, 5 runs (144 to 145 atoms): 1,254 to 2,225 s each on 16 vCPUs (AMD EPYC, Intel Xeon).", "PBEsol single points without a core hole and with each, in VASP, from a semilocal warm-up, 3 runs (144 to 145 atoms): 313 to 754 s each on 16 vCPUs (AMD EPYC).", "PBEsol single point without a core hole, in VASP, from a semilocal warm-up (144 atoms): 222 s on 16 vCPUs (AMD EPYC)."]}